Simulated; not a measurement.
{"formula": "Sc2Fe", "space_group": "C2/m", "property": "electric field gradients and quadrupole couplings", "method": {"name": "r²SCAN", "program": "dft", "known_error": "In our tests on 74 crystals, none a known magnet or with a U, 83 quadrupole couplings lay typically 10% from the measured ones, but small ones can be far off, and in four salts with nearly degenerate d orbitals Fe's Mössbauer splittings were mostly 1.6 to 3 times too large."}, "notes": ["The gradients are for atoms at rest. Vzz is the tensor's principal value of largest size. A coupling is the size of eQVzz/h, for the isotope's tabulated quadrupole moment Q (Stone, IAEA, INDC(NDS)-0833, 2021). A site's number counts its element's sites in the structure's order.", "The gradients are those of the magnetic state, whose order, uneven filling of the orbitals or slight distortion can give a site a gradient or an asymmetry that the structure's symmetry forbids. Where it makes a site's atoms differ, the largest is given. An NQR line leaves out the hyperfine field of that order, which would split it.", "The remaining notes are on the crystal's structure and ground state.", "r²SCAN puts the magnetic metals Cr, Fe and Co too low in energy beside many of their compounds, so one that has been made can seem unstable, most of all where that element is among its competing phases.", "r²SCAN can give a metal moments that are too large, or that the real one lacks, and can choose the wrong order."], "caution": "Some of these results are doubtful; see the notes after them.", "structure": {"cell": {"a": 11.151, "b": 3.476, "c": 7.631, "beta": 125.07}, "sites": [["Sc", "4i", 0.0857, 0, 0.369], ["Sc", "4i", 0.3293, 0, 0.9198], ["Fe", "4i", 0.3893, 0, 0.3347]], "relaxed_in": "r²SCAN", "starting_structure": "a guess, made by putting other elements into a known structure and scaling its cell"}, "values": {"sites": {"Sc1": {"Vzz_1e21_V_per_m2": 1.73, "asymmetry": 0.41, "Vzz_axis": "at 63° to its shortest bond (to Fe)", "isotope": "45Sc", "quadrupole_coupling_size_MHz": 9.22, "highest_NQR_line_MHz": 1.94}, "Sc2": {"Vzz_1e21_V_per_m2": 0.99, "asymmetry": 0.13, "Vzz_axis": "at 71° to its shortest bond (to Fe)", "isotope": "45Sc", "quadrupole_coupling_size_MHz": 5.25, "highest_NQR_line_MHz": 1.12}, "Fe": {"Vzz_1e21_V_per_m2": 2.44, "asymmetry": 0.7}}}, "ground_state": {"method": "r²SCAN", "program": "dft", "energy_above_hull_meV_per_atom": 117, "magnetic_order": "antiferromagnetic"}, "notes_on_the_results": {"notes": ["At Fe, a coarser mesh of k-points may change the gradient by up to a quarter, or by 0.04 × 10²¹ V/m² where it is small.", "The remaining notes are on the crystal's structure and ground state.", "Another structure of this formula, one built by analogy in space group C2/m too but with its atoms arranged differently, lies 9 meV per atom below the crystal."]}, "run_times": {"this_property": ["r²SCAN single point with electric field gradients, 2 runs (12 atoms, spin-polarised): 87 s (864 k-points) and 87 s (432 k-points) on 16 vCPUs."]}}